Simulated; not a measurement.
{"formula": "Sr2CrHfO6", "space_group": "I4/m", "property": "refractive index and optical absorption", "method": {"name": "r²SCAN+U by independent particles, moved to HSE06's gap, without excitons, local fields, phonons or spin–orbit coupling", "program": "dft", "known_error": "We have no test on magnets, and in our tests on 54 other crystals with direct gaps over 1.2 eV, it missed the refractive index measured below the gap by 3% on average."}, "notes": ["HSE06 can hold up moments and open a false gap in a compound that is really a metal, as many with one d electron or a mixed valence are.", "The onsets share the error of HSE06's gap. In our tests on 44 magnetic insulators of 3d metals, HSE06 missed the measured gap, mostly an edge of absorption, by 0.7 eV on average, and was usually too wide.", "The remaining notes are on the crystal's structure and ground state.", "r²SCAN+U can choose the wrong magnetic order, or give one to a crystal that really has none.", "With a U, an order of the d orbitals can distort a crystal far more than it really does."], "caution": "Some of these results are doubtful; see the notes after them.", "values": {"refractive_index_at_long_wavelengths": 2.16, "electronic_permittivity": 4.66, "refractive_index_at_589_nm": 2.26, "refractive_index_at_589_nm_by_polarisation": {"across c": 2.34, "along c": 2.1}, "birefringence_at_long_wavelengths": 0.155, "birefringence_at_589_nm": 0.241, "abbe_number": null, "onset_of_direct_absorption_at_1_per_μm_eV": 2.71, "onset_above_band_gap_eV": 0.75, "onset_of_direct_absorption_at_10_per_μm_eV": 3.39, "direct_absorption_at_589_nm_per_μm": 0.011, "efficiency_of_an_ideal_solar_cell_0.5_μm_thick_by_direct_absorption_percent": 6.6}, "structure": {"cell": {"a": 5.54, "c": 8.068}, "sites": [["Sr", "4d", 0, 0.5, 0.25], ["Cr", "2a", 0, 0, 0], ["Hf", "2b", 0, 0, 0.5], ["O", "4e", 0, 0, 0.245], ["O", "8h", 0.2045, 0.2735, 0]], "relaxed_in": "r²SCAN+U (U = 1 eV on Cr)", "starting_structure": "a calculated one from the Materials Project"}, "ground_state": {"method": "r²SCAN+U", "program": "dft", "energy_above_hull_meV_per_atom": 27, "magnetic_order": "antiferromagnetic"}, "notes_on_the_results": {"notes": ["Every transition is moved up by 1.52 eV, which makes the least direct gap 1.96 eV, as in HSE06. That is also its band gap, to within 0.02 eV.", "The transition across r²SCAN+U's least direct gap is forbidden or nearly so: its Kane energy 2|p|²/m is under 0.01 eV. The first transition at that point whose mean Kane energy is 1 eV or more lies 0.89 eV higher.", "Direct absorption that is under 1 per μm, but can still matter in a thick piece, begins at the least direct gap of 1.96 eV.", "Some polarisation reaches 1 per μm at 2.69 eV, and at 5.09 eV all of them do, a spread of 2.40 eV. By axis, it is first reached at 2.69 eV across c and 5.09 eV along c.", "Up to 9 eV, the mean ε₂, smoothed by 0.1 eV, has peaks of 2.4 at 3.7 eV, 3.4 at 5.3 eV and 4.7 at 6.4 eV.", "Light of 589 nm lies above the direct gap, so the index there is the real part of a complex one, which we haven't tested and which can change fast with the wavelength. The mean index rises by 0.1293 from 656 to 486 nm, for an Abbe number of 9.8, which doesn't count, since the crystal absorbs at or near those wavelengths.", "Sunlight (AM1.5G) offers 15.6 mA/cm² above the band gap of 1.95 eV, of which a film 500 nm thick on a mirror, with no reflection at its front, absorbs 4.4. With only the radiative loss of a perfect absorber with that gap, a film's efficiency would be 6.6%. That is as uncertain as the absorption near the edge.", "The shift exceeds the gap that it corrects, so the strength of the absorption near the edge is uncertain. Where that absorption is strong, the index is uncertain too, even at long wavelengths. In a magnet one shift for all transitions is crude, and those within an ion's own shell, which colour many such crystals, are missing.", "The remaining notes are on the crystal's structure and ground state.", "The crystal's relaxation began in space group Fm-3m with 10 atoms in the primitive cell, and didn't keep that symmetry.", "Against the structure on which the magnetic orders were first compared, the lowest one's relaxation strains the crystal by up to 1.5% and shifts atoms by up to 0.20 Å.", "In our tests on oxides of tetravalent or pentavalent Cr, so narrow a gap in r²SCAN with a U was typically a quarter of HSE06's. So it may be several times too narrow, though the only one that we could set against measurement was too wide."]}, "run_times": {"this_property": ["HSE06 single point with band energies (20 atoms, 32 k-points, bands at 2 k-points, spin-polarised): 61 s on 16 vCPUs (Intel Xeon).", "r²SCAN+U single point with independent-particle optics (20 atoms, 192 k-points, 192 bands, k·p interpolation between the k-points, spin-polarised): 2.1 min on 16 vCPUs (AMD EPYC).", "r²SCAN+U single point with independent-particle optics (20 atoms, 192 k-points, 1 k-point for the optics, 64 empty bands, spin-polarised): 2.5 min on 16 vCPUs (Intel Xeon).", "Together these used 91 vCPU-minutes."]}}